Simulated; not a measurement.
{"formula": "Tl2ZrF6", "space_group": "P4_2/mnm", "property": "orbital make-up of the electronic states", "method": {"name": "r²SCAN, with Löwdin's projections of the states", "program": "our DFT code", "known_error": "In our tests on 61 crystals, our DFT code and VASP agreed within 0.05 eV on a centre and 1 point on a share nine times in ten, but another choice of orbitals often changes a share by 10 to 60% of itself, and typically moves a centre by 0.1 eV, or by 0.3 for an early metal's d and 0.7 for a metal's p."}, "notes": ["Our DFT code projects the states on free atoms' orbitals, made orthogonal by Löwdin's method, and our own script averages over energy, so counts and shares are approximate.", "A shell's centre is the mean energy of the middle 80% of its filled states, over all its element's atoms, and its marks are the means around their 10% and 90% points. Its count includes its share of the bonds, so a formally empty shell has one too.", "What a shell has below the lowest energy that is counted, as in the 2s bands of N, O and F, is left out, so its count can be short.", "Energies are from the valence-band top, and states are counted down to −12 eV, or −17 for Tl 6s. A shell may have gaps between its marks, so its centre is a mean and needn't be a level. Weight in a distant band can pull a mark far out, and the centre too.", "The shares of the highest filled and the lowest empty state are means over any states that are degenerate with them. Those within 0.3 eV can differ, since a flatter band nearby can outweigh that state.", "The rest of the states lies in shells that aren't named, such as most elements' outer s, or in no orbital, as between the atoms. Most metals' empty p shells aren't projected on, so their neighbours' counts and shares take in part of that weight.", "These states are calculated without spin–orbit coupling, which would split Tl 6p.", "The remaining notes are on the crystal's structure and ground state.", "The gap of a halide in r²SCAN is typically 25 to 35% too narrow, by our tests.", "With spin–orbit coupling a gap in r²SCAN is usually too narrow, so it needn't be nearer the real one than the gap without."], "caution": "The crystal's structure or ground state is in some doubt; see the notes after the results.", "values": {"filled_shells": {"Tl 6s": {"electrons_per_atom": 1.9, "centre_eV": -1.71, "lower_mark_eV": -4.5, "upper_mark_eV": -0.3}, "Tl 6p": {"electrons_per_atom": 0.3, "centre_eV": -3.12, "lower_mark_eV": -4.4, "upper_mark_eV": -1.4}, "Zr 4d": {"electrons_per_atom": 1.5, "centre_eV": -3.78, "lower_mark_eV": -4.5, "upper_mark_eV": -2.8}, "F 2p": {"electrons_per_atom": 5.6, "centre_eV": -2.79, "lower_mark_eV": -4.1, "upper_mark_eV": -1.8}}, "shares_within_0.3_eV_of_the_valence_band_top_percent": {"Tl 6s": 62, "F 2p": 34, "Zr 4d": 1, "Tl 6p": 1, "the rest": 1}, "shares_within_0.3_eV_of_the_conduction_band_bottom_percent": {"Tl 6p": 82, "Zr 4d": 5, "F 2p": 4, "Tl 6s": 1, "the rest": 8}, "shares_of_the_highest_filled_state_percent": {"Tl 6s": 64, "F 2p": 35, "the rest": 1}, "shares_of_the_lowest_empty_state_percent": {"Tl 6p": 83, "Zr 4d": 3, "F 2p": 3, "the rest": 11}}, "structure": {"cell": {"a": 5.678, "c": 11.965}, "sites": [["Tl", "4e", 0, 0, 0.3371], ["Zr", "2a", 0, 0, 0], ["F", "4f", 0.2523, 0.2523, 0], ["F", "8j", 0.3275, 0.3275, 0.3774]], "relaxed_in": "r²SCAN", "starting_structure": "a calculated one from the Open Quantum Materials Database"}, "ground_state": {"method": "r²SCAN", "program": "our DFT code", "energy_above_hull_meV_per_atom": 44, "magnetic_order": "none"}, "notes_on_the_results": {"notes": ["The remaining notes are on the crystal's structure and ground state.", "The crystal lies 44 meV per atom above another structure of this formula, one built by analogy with a form of K₂ZrF₆, in space group C2/c."]}, "run_times": {"this_property": ["Our DFT code, r²SCAN single point with density of states (18 atoms, 75 k-points, 500-point k-mesh for the density of states): 29 s on 16 vCPUs (Intel Xeon)."]}}